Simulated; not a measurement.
{"formula": "Ta4Nb2W5", "space_group": "P-1", "property": "orbital make-up of the electronic states", "method": {"name": "r²SCAN, with Löwdin's projections of the states", "program": "our DFT code", "known_error": "In our tests on 61 crystals, our DFT code and VASP agreed within 0.05 eV on a centre and 1 point on a share nine times in ten, but another choice of orbitals often changes a share by 10 to 60% of itself, and typically moves a centre by 0.1 eV, or by 0.3 for an early metal's d and 0.7 for a metal's p."}, "notes": ["Our DFT code projects the states on free atoms' orbitals, made orthogonal by Löwdin's method, and our own script averages over energy, so counts and shares are approximate.", "A shell's centre is the mean energy of the middle 80% of its filled states, over all its element's atoms, and its marks are the means around their 10% and 90% points. Its count includes its share of the bonds, so a formally empty shell has one too.", "Energies are from the Fermi level, and states are counted down to −17 eV. A shell may have gaps between its marks, so its centre is a mean and needn't be a level. Weight in a distant band can pull a mark far out, and the centre too.", "Densities of states are of both spins, and are converged to about 5%, except beside narrow peaks and in dips. Those at the Fermi level are averaged over about 0.1 eV, so beside a steep edge they take in its tail.", "The rest of the states lies in shells that aren't named, such as most elements' outer s, or in no orbital, as between the atoms. Most metals' empty p shells aren't projected on, so their neighbours' counts and shares take in part of that weight.", "These states are calculated without spin–orbit coupling, which would split Ta 5d and W 5d."], "structure": {"cell": {"a": 2.82, "b": 7.023, "c": 9.526, "alpha": 92.21, "beta": 95.35, "gamma": 97.87}, "sites": [["Ta", "2i", 0.1777, 0.6411, 0.9068], ["Ta", "2i", 0.3639, 0.2701, 0.8168], ["Nb", "2i", 0.0952, 0.8173, 0.4551], ["W", "1a", 0, 0, 0], ["W", "2i", 0.2763, 0.4529, 0.3653], ["W", "2i", 0.4485, 0.0937, 0.272]], "relaxed_in": "r²SCAN", "starting_structure": "a calculated one from the Alexandria database"}, "values": {"filled_shells": {"Ta 5d": {"electrons_per_atom": 4.0, "centre_eV": -1.96, "lower_mark_eV": -4.2, "upper_mark_eV": -0.4}, "Nb 4d": {"electrons_per_atom": 4.3, "centre_eV": -2.01, "lower_mark_eV": -4.2, "upper_mark_eV": -0.4}, "W 5d": {"electrons_per_atom": 4.9, "centre_eV": -2.25, "lower_mark_eV": -4.2, "upper_mark_eV": -0.6}}, "states_at_the_fermi_level_per_eV_per_atom": 0.82, "mean_states_per_eV_per_atom_in_ranges_from_the_fermi_level": {"−1.5 to 0 eV": 1.23, "−0.3 to 0 eV": 0.94, "0 to 0.3 eV": 0.62, "0 to 1.5 eV": 0.43}, "shares_at_the_fermi_level_percent": {"Ta 5d": 38, "W 5d": 31, "Nb 4d": 17, "the rest": 15}, "states_at_the_fermi_level_per_eV_per_atom_of_its_element": {"Ta 5d": 0.85, "Nb 4d": 0.75, "W 5d": 0.55}}, "ground_state": {"method": "r²SCAN", "program": "our DFT code", "energy_above_hull_meV_per_atom": 46, "magnetic_order": "none"}, "notes_on_the_results": {"notes": ["Within 1.5 eV of the Fermi level the density of states, per eV and atom and averaged over about 0.1 eV, is highest (1.56) at −0.75 eV. It stays above half of that from −2.48 to +0.03 eV, which reaches beyond those 1.5 eV. Within 1.5 eV of the Fermi level it is lowest (0.35) at +0.75 eV."]}, "run_times": {"this_property": ["Our DFT code, r²SCAN single point with density of states (11 atoms, 260 k-points, 1,680-point k-mesh for the density of states): 75 s on 16 vCPUs (AMD EPYC)."]}}